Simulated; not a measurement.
{"formula": "NaMn3V4O12", "space_group": "C2/m", "property": "orbital make-up of the electronic states", "method": {"name": "r²SCAN+U (U = 1.7 eV on Mn and 1 eV on V), with Löwdin's projections of the states", "program": "our DFT code", "known_error": "In our tests on eleven compounds of Cr to Ni, VASP's U, which acts on other orbitals than our DFT code's, gave the d states 1 to 9 points more of the valence edge, in one made the lowest empty state another band's, and moved the d states' centre up by up to 0.4 eV and the anion's p down by up to 0.6 in the five where those were compared, while another choice of orbitals often changes a share by 10 to 60% of itself."}, "notes": ["Our DFT code projects the states on free atoms' orbitals, made orthogonal by Löwdin's method, and our own script averages over energy, so counts and shares are approximate.", "A shell's centre is the mean energy of the middle 80% of its filled states, over all its element's atoms, and its marks are the means around their 10% and 90% points. Its count includes its share of the bonds, so a formally empty shell has one too.", "What a shell has below the lowest energy that is counted, as in the 2s bands of N, O and F, is left out, so its count can be short.", "Energies are from the Fermi level, and states are counted down to −12 eV. A shell may have gaps between its marks, so its centre is a mean and needn't be a level. Weight in a distant band can pull a mark far out, and the centre too.", "The U lowers the filled states of the shell that it acts on and raises the empty ones, so these figures depend on its size.", "Densities of states are of both spins, and are converged to about 5%, except beside narrow peaks and in dips. Those at the Fermi level are averaged over about 0.1 eV, so beside a steep edge they take in its tail.", "The rest of the states lies in shells that aren't named, such as most elements' outer s, or in no orbital, as between the atoms. Most metals' empty p shells aren't projected on, so their neighbours' counts and shares take in part of that weight.", "The remaining notes are on the crystal's structure and ground state.", "The crystal's structure is within 0.1 Å of space group Im-3.", "r²SCAN+U can choose the wrong magnetic order, or give one to a crystal that really has none.", "With a U, an order of the d orbitals can distort a crystal far more than it really does."], "caution": "The crystal's structure or ground state is in some doubt; see the notes after the results.", "structure": {"cell": {"a": 10.368, "b": 7.376, "c": 7.32, "beta": 134.67}, "sites": [["Na", "2a", 0, 0, 0], ["Mn", "2b", 0, 0.5, 0], ["Mn", "2c", 0, 0, 0.5], ["Mn", "2d", 0, 0.5, 0.5], ["V", "4e", 0.25, 0.25, 0], ["V", "4f", 0.25, 0.25, 0.5], ["O", "4i", 0.3107, 0, 0.1288], ["O", "4i", 0.3131, 0, 0.5005], ["O", "8j", 0.0042, 0.1841, 0.313], ["O", "8j", 0.1847, 0.3065, 0.1789]], "relaxed_in": "r²SCAN+U (U = 1.7 eV on Mn and 1 eV on V)", "starting_structure": "a calculated one from the Materials Project"}, "values": {"filled_shells": {"Mn 3d": {"electrons_per_atom": 5.0, "centre_eV": -4.7, "lower_mark_eV": -6.9, "upper_mark_eV": -2.5}, "V 3d": {"electrons_per_atom": 3.0, "centre_eV": -3.68, "lower_mark_eV": -6.8, "upper_mark_eV": -0.5}, "O 2p": {"electrons_per_atom": 5.0, "centre_eV": -4.66, "lower_mark_eV": -6.8, "upper_mark_eV": -2.6}}, "states_at_the_fermi_level_per_eV_per_atom": 0.1, "mean_states_per_eV_per_atom_in_ranges_from_the_fermi_level": {"−1.5 to 0 eV": 0.2, "−0.3 to 0 eV": 0.1, "0 to 0.3 eV": 0.17, "0 to 1.5 eV": 0.3}, "shares_at_the_fermi_level_percent": {"V 3d": 68, "O 2p": 25, "Mn 3d": 4, "the rest": 3}, "states_at_the_fermi_level_per_eV_per_atom_of_its_element": {"Mn 3d": 0.027, "V 3d": 0.35, "O 2p": 0.043}}, "ground_state": {"method": "r²SCAN+U", "program": "our DFT code", "energy_above_hull_meV_per_atom": 40, "magnetic_order": "ferromagnetic", "kind_of_order_is_decided_in_this_method": false}, "notes_on_the_results": {"notes": ["Within 1.5 eV of the Fermi level the density of states, per eV and atom and averaged over about 0.1 eV, is highest (0.52) at +1.00 eV. It stays above half of that from +0.73 to +1.48 eV. Within 1.5 eV of the Fermi level it is lowest (0.047) at the lower end of that range.", "The remaining notes are on the crystal's structure and ground state.", "The crystal's relaxation began in space group Im-3 with 20 atoms in the primitive cell, and didn't keep that symmetry.", "The electrons with a U may settle in several states, and this is the lowest that a search found in this cell.", "The crystal comes out as a metal with its U, which suits insulators: a U favours moments, and an order of charges or orbitals that would open a gap can be missed."]}, "run_times": {"this_property": ["Our DFT code, r²SCAN+U single point with density of states (20 atoms, 7×7×7 k-mesh, 13×13×13 k-mesh for the density of states, spin-polarised): 3.2 min on 16 vCPUs (AMD EPYC)."]}}